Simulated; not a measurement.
{"formula": "C14H14Cl2N4Pb", "space_group": "P2/c", "property": "effective masses", "method": {"name": "r²SCAN+rVV10 without spin–orbit coupling or phonons, as the bare bands' conductivity masses, averaged over each edge's carriers at 300 K", "program": "The DFT code and BoltzTraP2 26.3.1"}, "notes": ["A carrier's mass is the harmonic mean over directions.", "The distance to the next band is the least at one k-point, among the states within 0.1 eV of the edge.", "A density-of-states mass gives the effective density of states at 300 K, and can lie under the conductivity mass where a band isn't parabolic.", "Spin–orbit coupling on its heavy atoms can change the masses markedly.", "Values are capped at 50 mₑ. A heavier mass is only rough, and the interpolation's noise can make it far too light.", "Coordinates of k are in the reciprocal axes of the conventional cell.", "The remaining notes are on the crystal's structure and ground state.", "Without spin–orbit coupling, the gap in r²SCAN+rVV10 of a halide of Tl or Pb is typically about 10% too narrow."], "caution": "Some of these results are doubtful; see the notes after them.", "values": {"electron_mass_mₑ": 16, "electron_masses_by_direction_mₑ": {"along b": 6.5, "at 11° from a": 48, "at 11° from the normal to the ab plane": "over 50"}, "electron_mass_within_layers_mₑ": 12, "electron_density_of_states_mass_mₑ": 8.4, "effective_density_of_conduction_states_at_300_K_per_cm3": 6.1e+20, "conduction_bottom_at": "Γ", "distance_to_the_next_conduction_band_eV": 0.0, "hole_mass_mₑ": 5.6, "hole_masses_by_direction_mₑ": {"along b": 3.6, "at 3° from c": 4.3, "at 3° from the normal to the bc plane": 32}, "hole_mass_within_layers_mₑ": 5.1, "hole_density_of_states_mass_mₑ": 6.4, "effective_density_of_valence_states_at_300_K_per_cm3": 4.1e+20, "valence_top_at": "near k = (0, 0.2, 0)", "distance_to_the_next_valence_band_eV": 0.0}, "structure": {"cell": {"a": 12.891, "b": 4.008, "c": 15.9, "beta": 97.18}, "sites": [["Pb", "2e", 0, 0.0159, 0.25], ["C", "4g", 0.1484, 0.0441, 0.0837], ["C", "4g", 0.22, 0.0201, 0.5276], ["C", "4g", 0.2522, 0.2118, 0.6928], ["C", "4g", 0.312, 0.191, 0.5559], ["C", "4g", 0.3281, 0.2849, 0.6415], ["C", "4g", 0.3666, 0.1568, 0.4072], ["C", "4g", 0.3875, 0.276, 0.4968], ["N", "4g", 0.1634, 0.0511, 0.6648], ["N", "4g", 0.4658, 0.4592, 0.5281], ["H", "4g", 0.0762, 0.1764, 0.0628], ["H", "4g", 0.2017, 0.0612, 0.9627], ["H", "4g", 0.2607, 0.2877, 0.7589], ["H", "4g", 0.293, 0.2636, 0.3771], ["H", "4g", 0.3566, 0.1138, 0.9058], ["H", "4g", 0.3982, 0.4185, 0.6662], ["H", "4g", 0.4304, 0.2248, 0.372], ["Cl", "4g", 0.0955, 0.4734, 0.8635]], "relaxed_in": "r²SCAN+rVV10", "starting_structure": "a measured one from the Crystallography Open Database"}, "ground_state": {"method": "r²SCAN+rVV10", "program": "dft", "energy_above_hull_meV_per_atom": 223, "magnetic_order": "none"}, "notes_on_the_results": {"notes": ["Electrons, whose edge lies at Γ: 6.54 mₑ along b, 48.5 at 11° from a and 72 at 11° from the normal to the ab plane, with a harmonic mean of 16.0. Within the layers the mass runs from 6.54 mₑ along b to 50 at 17° from [10−1], with a harmonic mean of 11.6. Their density-of-states mass, with all bands and valleys, is 8.44 mₑ. At the edge's own wavevector, the next band lies 0.02 eV higher. Among the states within 0.1 eV of the edge, that vertical distance falls to zero."], "on_the_method": {"known_error": "We have no test on bands as narrow as its electrons' and holes', whose masses depend strongly on the functional, and whose real carriers often hop as small polarons."}}, "run_times": {"this_property": ["r²SCAN+rVV10 single point with band energies, 6 runs (70 atoms, 12 k-points): from 14 s (bands at 1 k-point) to 2.6 min (bands at 320 k-points) on 16 vCPUs (AMD EPYC), summing to 6.8 min.", "BoltzTraP2, band interpolation and Boltzmann transport (70 atoms, 6 bands, 279 irreducible k-points): 3 s on 4 vCPUs (AMD EPYC).", "Together these used 1.8 vCPU-hours."]}}